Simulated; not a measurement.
{"formula": "SrMn2Cl6", "space_group": "P-31m", "property": "band gap", "method": {"name": "HSE06, without phonons or spin–orbit coupling", "program": "dft"}, "notes": ["Whether the gap is direct is judged in the zone of the magnetic cell, which is twice as large as the crystal's primitive cell and folds its bands.", "Excitations within a partly filled d shell can absorb light far below this gap.", "The remaining notes are on the crystal's structure and ground state.", "r²SCAN+U+rVV10 can choose the wrong magnetic order, or give one to a crystal that really has none."], "caution": "The crystal's structure or ground state is in some doubt; see the notes after the results.", "structure": {"cell": {"a": 6.527, "c": 6.221}, "sites": [["Sr", "1a", 0, 0, 0], ["Mn", "2d", "1/3", "2/3", 0.5], ["Cl", "6k", 0.3618, 0, 0.2691]], "relaxed_in": "r²SCAN+U+rVV10 (U = 1.7 eV on Mn)", "starting_structure": "a guess, made by putting other elements into another crystal's structure, and relaxing or resizing it with learned potentials"}, "values": {"band_gap_eV": 5.25, "gap_type": "indirect, but nearly direct", "least_direct_gap_eV": 5.26, "sizes_of_the_largest_moments_within_atomic_spheres_μB": {"Mn": 4.5}}, "ground_state": {"method": "r²SCAN+U+rVV10", "program": "dft", "energy_above_hull_meV_per_atom": 18, "band_gap_eV": 4.42, "magnetic_order": "antiferromagnetic", "kind_of_order_is_decided_in_this_method": false}, "notes_on_the_results": {"notes": ["The remaining notes are on the crystal's structure and ground state.", "The magnetic order is undecided, since the lowest states are too close to rank with confidence.", "The gap depends on the order: in r²SCAN+U+rVV10 and on the same k-points, another state, with a net moment of 10.0 μB per formula unit, has a gap that is 0.12 eV narrower."], "on_the_method": {"known_error": "We have no test on such salts of divalent manganese, and in our tests on ten ionic halides without moments, to which it gave 4 to 6 eV, HSE06 was 1.1 to 2.6 eV narrower than the measured band gap."}}, "run_times": {"this_property": ["HSE06 single point with band energies (18 atoms, 12 k-points, bands at 3 k-points, spin-polarised): 28 s on 16 vCPUs (AMD EPYC)."]}}